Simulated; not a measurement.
{"formula": "CuCrO2", "space_group": "R-3m", "property": "band gap", "method": {"name": "HSE06, without phonons or spin–orbit coupling", "program": "dft", "known_error": "In our tests on 44 magnetic insulators of 3d metals, HSE06 missed the measured gap, mostly an edge of absorption, by 0.7 eV on average, and was usually too wide."}, "notes": ["Whether the gap is direct is judged in the zone of the magnetic cell, which is twice as large as the crystal's primitive cell and folds its bands.", "Excitations within a partly filled d shell can absorb light far below this gap.", "The remaining notes are on the crystal's structure and ground state.", "r²SCAN+U can choose the wrong magnetic order, or give one to a crystal that really has none."], "caution": "The crystal's structure or ground state is in some doubt; see the notes after the results.", "structure": {"cell": {"a": 2.972, "c": 17.095}, "sites": [["Cu", "3a", 0, 0, 0], ["Cr", "3b", 0, 0, 0.5], ["O", "6c", 0, 0, 0.1074]], "relaxed_in": "r²SCAN+U (U = 1 eV on Cr)", "starting_structure": "a measured one from the Crystallography Open Database"}, "values": {"band_gap_eV": 3.26, "gap_type": "indirect", "least_direct_gap_eV": 3.5, "sizes_of_the_largest_moments_within_atomic_spheres_μB": {"Cr": 2.47}}, "measured": ["The measured least direct gap is 3.24 eV, from a Tauc plot that assumes a direct gap, at room temperature, by diffuse reflectance, on a polycrystal (Majee et al., Journal of Applied Physics, 2017).", "The measured optical gap is 3.1 eV, a direct gap, at an unstated temperature, from a Tauc plot, on a film, taken here to be of the form with space group R-3m (Creissen et al., Chemical Science, 2017).", "A measured gap includes the effects of vibrations and of spin–orbit coupling, which usually narrow it, and an optical one is lower again by the exciton's binding. Where the gap is indirect, a value that isn't said to be direct or indirect may be the lowest direct gap.", "A measured optical gap includes the effect of vibrations, which usually narrow it, by as much as 1 eV in the widest gaps. The exciton's binding lowers it too, and only some calculations include that. It can lie above a calculated one where the gap is indirect or forbidden, or where it is read from a Tauc plot, which depends on the kind of transition that is assumed.", "Measured: band gap 3.2 eV.", "Measured: ordered moment 2.8 μB (for Cr, give or take 0.2, the largest moment of an elliptical helix, at 5 K, by neutron diffraction, on a single crystal)."], "ground_state": {"method": "r²SCAN+U", "program": "dft", "energy_above_hull_meV_per_atom": 0, "band_gap_eV": 2.03, "magnetic_order": "antiferromagnetic"}, "notes_on_the_results": {"notes": ["The remaining notes are on the crystal's structure and ground state.", "In its magnetic order, a distortion strains the crystal by up to 0.7%, which is averaged out in the structure that is given."]}, "run_times": {"this_property": ["HSE06 single point with band energies, 2 runs (8 atoms, 80 k-points, spin-polarised): 47 s (bands at 2 k-points) and 52 s (bands at 7 k-points) on 16 vCPUs (AMD EPYC)."]}}